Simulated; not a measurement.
{"formula": "InAsS3", "space_group": "Cmc2_1", "property": "one free layer's structure and bands, and the energy to peel it off the crystal", "method": {"name": "r²SCAN+rVV10, with HSE06 for the gap that is marked so", "program": "dft", "known_error": "In our tests its exfoliation energies lay within the wide scatter of measurements for three crystals and 35% under the one measurement for a fourth, the gaps of 11 monolayers were on average a fifth narrower than tunnelling spectra give on a substrate (which itself narrows them), and the ionisation energies of three dichalcogenides were within 0.15 eV of the usual values on a substrate, so that with the narrow gaps their affinities came out 0.4 to 0.6 eV too large, while wide-gap BN's ionisation energy was 1.5 eV too small. Those tests were all without HSE06."}, "notes": ["Here k is in the reciprocal vectors of the layer's cell.", "The layer's values leave out spin–orbit coupling.", "The shortest contact between the crystal's layers is S–S.", "The layer was relaxed with about 14 Å of vacuum between its images, keeping its symmetry, and wasn't tested for distortions or unstable vibrations. Its cell is converged to about 0.3% by its stress, with any steps made between relaxations in fixed cells.", "The space group and the ground state are the bulk crystal's, as are the sizes of the errors in the later notes, though their warnings about the method hold for the layer too.", "The remaining notes are on the crystal's structure and ground state.", "The gap in r²SCAN+rVV10 is typically 20 to 30% too narrow, by our tests."], "caution": "Some of these results are doubtful; see the notes after them.", "values": {"exfoliation_energy_meV_per_Å2": 16.3, "exfoliation_energy_meV_per_atom": 38, "exfoliation_energy_from_a_better_stacking_meV_per_Å2": 17.3, "layer_band_gap_eV": 1.3, "layer_gap_is_direct": false, "layer_least_direct_gap_eV": 1.9, "layer_valence_top_at": "a point near k = (0.21, 0.02)", "layer_conduction_bottom_at": "Γ", "layer_band_gap_hse06_eV": 1.67, "layer_ionisation_energy_eV": 6.02, "layer_electron_affinity_eV": 4.72, "layer_magnetic_order": "none", "layer_thickness_between_outermost_nuclei_Å": 6.36, "layer_strain_when_freed_percent": {"least": -0.3, "greatest": 0.2}, "layer_spacing_in_the_crystal_Å": 9.36, "shortest_contact_between_layers_Å": 3.63}, "structure": {"free_layer": {"layer_group_in_its_standard_setting": "pm2_1n", "cell": {"a": 3.679, "b": 6.327, "gamma": 90.0}, "columns": ["element", "x", "y", "height_Å"], "atoms": [["In", 0.5, 0.5004, -1.606], ["In", 0.0, 0.0004, 1.606], ["As", 0.0, 0.9991, -1.963], ["As", 0.5, 0.4991, 1.963], ["S", 0.5, 0.1595, -3.178], ["S", 0.0, 0.6782, -3.064], ["S", 0.0, 0.3496, -0.009], ["S", 0.5, 0.8496, 0.009], ["S", 0.5, 0.1782, 3.064], ["S", 0.0, 0.6595, 3.178]], "relaxed_in": "r²SCAN+rVV10"}, "bulk_crystal": {"cell": {"a": 3.691, "b": 18.712, "c": 6.313}, "sites": [["In", "4a", 0, 0.164, 0], ["As", "4a", 0, 0.3546, 0.0009], ["S", "4a", 0, 0.0803, 0.3419], ["S", "4a", 0, 0.2505, 0.65], ["S", "4a", 0, 0.4136, 0.3225]], "relaxed_in": "r²SCAN+rVV10", "starting_structure": "a calculated one from the Alexandria database"}}, "ground_state": {"method": "r²SCAN+rVV10", "program": "dft", "energy_above_hull_meV_per_atom": 40, "magnetic_order": "none"}, "notes_on_the_results": {"notes": ["By an estimate from runs of rigid layers, the crystal would gain 1.0 meV/Å² by sliding its layers to another stacking.", "Where the edges lie is less sure than the gap, since other valleys may come close.", "In HSE06, by the DFT code, at the same positions and without spin–orbit coupling, the layer's gap is 1.67 eV, indirect by 0.66 eV. The crystal's gap in HSE06 is 1.50 eV."]}, "run_times": {"this_property": ["r²SCAN+rVV10 single point, 27 runs (10 atoms): from 15 s to 83 s (both of those: 72 k-points) on 4 vCPUs, summing to 14 min.", "r²SCAN+rVV10 relaxation in a fixed cell, 4 runs (10 atoms, 24 k-points, cell with vacuum): from 52 s (5 steps) to 2.4 min (6 steps) on 4 vCPUs, summing to 6.7 min.", "r²SCAN+rVV10 single point with band energies, 3 runs (10 atoms, 24 k-points, cell with vacuum): from 17 s (bands at 45 k-points) to 28 s (bands at 61 k-points) on 16 vCPUs, summing to 67 s.", "r²SCAN+rVV10 single point with band energies (10 atoms, 24 k-points, bands at 10 k-points, cell with vacuum): 52 s on 4 vCPUs (Intel Xeon).", "HSE06 single point with band energies (10 atoms, 30 k-points, bands at 4 k-points): 77 s on 32 vCPUs (AMD EPYC).", "HSE06 single point with band energies (10 atoms, 100 k-points, bands at 2 k-points): 80 s on 16 vCPUs (AMD EPYC).", "Together these used 2.8 vCPU-hours."]}}